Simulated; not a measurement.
{"formula": "Hf3TaAl8", "space_group": "R3m", "property": "electric field gradients and quadrupole couplings", "method": {"name": "r²SCAN", "program": "dft", "known_error": "In our tests on 74 crystals, 83 quadrupole couplings of various elements lay typically 10% from the measured ones, and within 25% four times in five, though small ones can be far off."}, "notes": ["The gradients are for atoms at rest. Vzz is the tensor's principal value of largest size. A coupling is the size of eQVzz/h, for the isotope's tabulated quadrupole moment Q (Stone, IAEA, INDC(NDS)-0833, 2021). A site's number counts its element's sites in the structure's order.", "Spin–orbit coupling is left out, which can move the gradients at and beside Hf and Ta. In our tests it moved some heavy elements' by next to nothing, and Bi's in Bi₂Se₃ by over half."], "caution": "Some of these results are doubtful; see the notes after them.", "structure": {"cell": {"a": 5.212, "c": 25.545}, "sites": [["Hf", "3a", 0, 0, 0], ["Hf", "3a", 0, 0, 0.1262], ["Hf", "3a", 0, 0, 0.503], ["Ta", "3a", 0, 0, 0.6257], ["Al", "3a", 0, 0, 0.3135], ["Al", "3a", 0, 0, 0.8138], ["Al", "9b", 0.1668, 0.8332, 0.3965], ["Al", "9b", 0.1665, 0.8335, 0.8975]], "relaxed_in": "r²SCAN", "starting_structure": "a calculated one from the Alexandria database"}, "values": {"sites": {"Hf1": {"Vzz_1e21_V_per_m2": null}, "Hf2": {"Vzz_1e21_V_per_m2": -0.65, "asymmetry": 0.0, "isotope": "177Hf", "quadrupole_coupling_size_MHz": 53.3, "highest_NQR_line_MHz": 11.4}, "Hf3": {"Vzz_1e21_V_per_m2": -0.67, "asymmetry": 0.0, "isotope": "177Hf", "quadrupole_coupling_size_MHz": 54.9, "highest_NQR_line_MHz": 11.8}, "Ta": {"Vzz_1e21_V_per_m2": -0.25, "asymmetry": 0.0, "isotope": "181Ta", "quadrupole_coupling_size_MHz": 19.3, "highest_NQR_line_MHz": 4.13}, "Al1": {"Vzz_1e21_V_per_m2": 0.1, "asymmetry": 0.0, "Vzz_axis": "along c", "isotope": "27Al", "quadrupole_coupling_size_MHz": 0.342, "highest_NQR_line_MHz": 0.103}, "Al2": {"Vzz_1e21_V_per_m2": 0.61, "asymmetry": 0.0, "Vzz_axis": "along c", "isotope": "27Al", "quadrupole_coupling_size_MHz": 2.17, "highest_NQR_line_MHz": 0.651}, "Al3": {"Vzz_1e21_V_per_m2": -0.43, "asymmetry": 0.88, "Vzz_axis": "at right angles to c", "isotope": "27Al", "quadrupole_coupling_size_MHz": 1.51, "highest_NQR_line_MHz": 0.408}, "Al4": {"Vzz_1e21_V_per_m2": 0.35, "asymmetry": 0.91, "Vzz_axis": "at 29° to its shortest bond (to Al)", "isotope": "27Al", "quadrupole_coupling_size_MHz": 1.24, "highest_NQR_line_MHz": 0.332}}}, "ground_state": {"method": "r²SCAN", "program": "dft", "energy_above_hull_meV_per_atom": 34, "magnetic_order": "none"}, "notes_on_the_results": {"notes": ["In 10²¹ V/m², Vzz comes out as −0.17 (asymmetry 0.00) at Hf1. That isn't given as a value, since it changes much with the k-points.", "At Al1, a coarser mesh of k-points changes the gradient by 5%.", "By Löwdin's projections, Al2's p orbital along the axis of Vzz holds 0.68 electrons, and the two across it 0.83 each on average; Al3's p orbital along the axis of Vzz holds 0.83 electrons, and the two across it 0.76 each on average; Al4's p orbital along the axis of Vzz holds 0.69 electrons, and the two across it 0.82 each on average. These counts move charge from anions to cations, so they compare only between sites with like neighbours, and to about 0.03 electron. In our tests an imbalance of under 0.2 electron followed the gradient poorly.", "At Hf2, Hf3 and Ta, a coarser mesh of k-points may change the gradient by up to a quarter, or by 0.04 × 10²¹ V/m² where it is small.", "Where the asymmetry is near 1, Vzz's sign and axis say little."]}, "run_times": {"this_property": ["r²SCAN single point with electric field gradients (12 atoms, 864 k-points): 13 s on 16 vCPUs (AMD EPYC).", "r²SCAN single point with electric field gradients (12 atoms, 500 k-points): 27 s on 4 vCPUs (AMD EPYC).", "r²SCAN single point (12 atoms, 500 k-points): 34 s on 4 vCPUs (AMD EPYC).", "Together these used 7.5 vCPU-minutes."]}}